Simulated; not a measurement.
{"formula": "RbIrSe2", "space_group": "P-3m1", "property": "band gap", "method": {"name": "HSE06, without phonons or spin–orbit coupling, but for the values that name the coupling", "program": "dft", "known_error": "In our tests on nine compounds of Pd, Pt or Ir without moments, none an oxide, fluoride or chloride, HSE06 missed the measured gap by 0.3 eV on average, either way."}, "notes": ["In our tests on eight semiconductors of Ru or Ir, HSE06's gaps were 0.3 eV wider than measured on average, and r²SCAN's were the nearer in six.", "HSE06's band edges were sought on its k-mesh, at points where the ground state's bands lie at or near their edges, and where its own levels pointed to a narrower gap. So a place that symmetry doesn't fix is usually taken from those bands, and is only rough.", "The change that spin–orbit coupling makes to the gap is from HSE06 made self-consistent with it.", "Coordinates of k are in the reciprocal axes of the conventional cell."], "structure": {"cell": {"a": 3.856, "c": 7.46}, "sites": [["Rb", "1a", 0, 0, 0], ["Ir", "1b", 0, 0, 0.5], ["Se", "2d", "1/3", "2/3", 0.3392]], "relaxed_in": "r²SCAN+rVV10", "starting_structure": "a calculated one from the Alexandria database"}, "values": {"band_gap_eV": 2.0, "gap_type": "indirect", "valence_top_at": "near k = (0.16, 0, 0.43)", "conduction_bottom_at": "near k = (0.26, 0, 0.38)", "least_direct_gap_eV": 2.2, "least_direct_gap_at": "near k = (0.23, 0, 0.36)", "band_gap_with_spin_orbit_eV": 1.98, "least_direct_gap_with_spin_orbit_eV": 2.13}, "ground_state": {"method": "r²SCAN+rVV10", "program": "dft", "energy_above_hull_meV_per_atom": 0, "band_gap_eV": 1.29, "band_gap_with_spin_orbit_eV": 1.26, "magnetic_order": "none"}, "notes_on_the_results": {"notes": ["At their nearest, the two edges' k-points lie 0.19 Å⁻¹ apart."]}, "run_times": {"this_property": ["HSE06 single point with band energies, 2 runs (4 atoms): 9 s (75 k-points, bands at 3 k-points) and 17 s (196 k-points, bands at 7 k-points) on 16 vCPUs (Intel Xeon).", "HSE06+SOC single point with band energies (4 atoms, 75 k-points, bands at 3 k-points): 60 s on 16 vCPUs (Intel Xeon).", "Together these used 23 vCPU-minutes."]}}